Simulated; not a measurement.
{"material": "AgTaO₃/LaGaO₃ on AgTaO₃(001)", "family": "junctions of perovskite oxides", "design": {"substrate": "AgTaO3", "face": "001", "first": "AgTaO3", "second": "LaGaO3"}, "junction": "AgTaO₃/LaGaO₃ on AgTaO₃(001)", "structure": "perovskite", "substrate": "AgTaO₃", "face": "(001)", "method": {"program": "dft", "version": "0.2.0 for most permittivities and relaxations of superlattices", "settings": "PAW at 520 eV. Each layer is relaxed in r²SCAN as a strained bulk crystal. Its band edges are those of a dielectric-dependent hybrid, which is PBE0 with its share of exact exchange set once to the inverse of the layer's electronic permittivity in r²SCAN. r²SCAN adds the shifts from a finer k-mesh and from spin–orbit coupling. The potentials at the atoms of an r²SCAN superlattice line up the two layers, whose middles are held while the interfaces relax, and the barriers are the mean of its two interfaces'."}, "check_against_measurements": {"summary": "The barrier for holes was compared with five measured junctions (Schafranek et al., 2011; Treske et al., 2015; Baniecki et al., 2017; Kim et al., 2019; Hoffmann et al., 2026), which are too few for a verdict. Two of the five are photoemission values that their authors think 0.3 and 0.4 eV too small, and two more junctions were left out since laboratories disagree. Its mean error was 0.58 eV in a value, more than the measured values' mean size of 0.34 eV, and 0.43 eV in a change between two junctions, which beats predicting no change (0.73 eV) only through one of the five. Two barriers calculated as 1.1 eV were measured as 0.16 and 0.30 eV, and one calculated as −0.54 eV as 0.15 eV. HSE06, which hadn't been chosen beforehand, did better on the same five, with 0.37 eV in a value and 0.16 eV in a change. The barrier for electrons did worse than predicting no change, with a mean error of 1.2 eV on six junctions, whose values were derived from valence offsets and gaps, or from tunnelling fits that their authors call underestimates (Kim et al., 2017 and 2019; Cho et al., 2021). Alloys and the gaps are unchecked.", "properties": {"barrier for holes": {"bar": "missed, with too few cases, an error in a change of 0.43 eV, against a bar of 0.35 and 0.73 for predicting no change, and an error in a value of 0.58 eV, against a bar of 0.17", "least_change_taken_as_resolved": "0.75 eV"}}, "failed": {"barrier for electrons": "an error in a change of 0.83 eV, against a bar of 0.13 and 0.27 for predicting no change"}}, "warnings": "An alloy is one small ordered cell, the interfaces are undoped, and the atoms don't vibrate. Whether a layer could be grown, or would relax its strain, separate or take another structure, is untested. Each bulk layer keeps a centre of inversion, so a ferroelectric is calculated unpolarised. The superlattice's free planes can polarise. In five junctions with a titanate, barring their moves in the plane changed the r²SCAN line-up by up to 0.05 eV. Relaxed in the DFT code's r²SCAN, eleven alloys' lattice constants lay from 0.1% below to 0.8% above the interpolated ones, so an alloy's strains can be out by that much. Two B cations in equal amounts are in rock-salt order, whose gap may be far from a random alloy's. The layers share an AO plane at one interface and a BO₂ plane at the other, and the barriers are the mean of the two. Those planes leave no charge even where the cations' valences differ, so any electron gas is left out.", "definitions": "The barrier for electrons is the second layer's conduction edge less the first's, and that for holes is the first's valence edge less the second's. Of the four methods, the last is the result, and the only one that the check against measurements speaks of. The substrate only sets the lattice in the plane. Strain is positive under tension, against a lattice that in an alloy is interpolated linearly between calculated ones.", "barriers_from_the_first_layer_into_the_second_eV": {"r²SCAN": {"electrons": 1.657, "holes": 0.304}, "HSE06": {"electrons": 1.643, "holes": 0.241}, "dielectric-dependent hybrid": {"electrons": 1.715, "holes": 0.545}, "that hybrid with spin–orbit coupling": {"electrons": 1.735, "holes": 0.632}}, "calculated_alignment": "straddling (type I)", "layers": [{"material": "AgTaO₃", "is_an_ordered_model_of_an_alloy": false, "strains_along_the_cell_vectors_in_the_plane_percent": [0.0, 0.0], "principal_strains_in_the_plane_percent": [0.0, 0.0], "strain_along_the_growth_percent": 0.07, "mean_bonds_A": {"Ta–O": 1.99}, "mean_B_O_B_angles_degrees": {"in the plane": 161.3, "across the plane": 162.3}, "electronic_permittivity_r2scan": 5.93, "share_of_exact_exchange": 0.169, "orbitals_of_the_edges_r2scan": {"valence": {"O 2p": 0.436, "Ag 4d": 0.559}, "conduction": {"Ta 5d": 1.0}}, "gap_eV": {"r²SCAN": 2.314, "HSE06": 3.42, "dielectric-dependent hybrid": 3.431, "that hybrid with spin–orbit coupling": 3.324}, "structure_before_relaxing_A": {"symbols": ["O", "O", "O", "O", "O", "O", "O", "O", "O", "O", "O", "O", "Ta", "Ta", "Ta", "Ta", "Ag", "Ag", "Ag", "Ag"], "cell": [[5.554, 0.0, 0.0], [0.0, 5.554, 0.0], [0.0, 0.0, 7.854]], "positions": [[1.24965, 1.52735, -0.196364], [4.02665, 1.24965, 0.196364], [1.52735, 4.30435, -0.196364], [4.30435, 4.02665, 0.196364], [0.277681, 0.0, 1.9635], [2.499319, 2.777, 1.9635], [1.52735, 1.24965, 4.123364], [4.30435, 1.52735, 3.730636], [1.24965, 4.02665, 4.123364], [4.02665, 4.30435, 3.730636], [-0.277681, 0.0, 5.8905], [3.054681, 2.777, 5.8905], [0.0, 0.0, 0.0], [2.777, 2.777, 0.0], [0.0, 0.0, 3.927], [2.777, 2.777, 3.927], [2.777, 0.0, 1.9635], [0.0, 2.777, 1.9635], [2.777, 0.0, 5.8905], [0.0, 2.777, 5.8905]]}, "structure_after_relaxing_A": {"symbols": ["O", "O", "O", "O", "O", "O", "O", "O", "O", "O", "O", "O", "Ta", "Ta", "Ta", "Ta", "Ag", "Ag", "Ag", "Ag"], "cell": [[5.554, 0.0, 0.0], [0.0, 5.554, 0.0], [0.0, 0.131086, 7.859649]], "positions": [[1.218605, 1.688135, 7.64296], [3.995605, 1.219952, 0.21669], [1.558395, 4.465135, 7.64296], [4.335395, 3.996952, 0.21669], [0.306145, 0.032772, 1.964912], [2.470855, 2.809772, 1.964912], [1.558395, 1.285495, 4.146514], [4.335395, 1.622592, 3.713135], [1.218605, 4.062495, 4.146514], [3.995605, 4.399592, 3.713135], [5.247855, 0.098315, 5.894737], [3.083145, 2.875315, 5.894737], [0.0, -0.0, 0.0], [2.777, 2.777, -0.0], [0.0, 0.065543, 3.929825], [2.777, 2.842543, 3.929825], [2.769594, 0.032772, 1.964912], [0.007406, 2.809772, 1.964912], [2.784406, 0.098315, 5.894737], [-0.007406, 2.875315, 5.894737]]}}, {"material": "LaGaO₃", "is_an_ordered_model_of_an_alloy": false, "strains_along_the_cell_vectors_in_the_plane_percent": [0.82, 0.82], "principal_strains_in_the_plane_percent": [0.82, 0.82], "strain_along_the_growth_percent": -0.77, "mean_bonds_A": {"Ga–O": 1.987}, "mean_B_O_B_angles_degrees": {"in the plane": 160.0, "across the plane": 156.7}, "electronic_permittivity_r2scan": 4.64, "share_of_exact_exchange": 0.216, "orbitals_of_the_edges_r2scan": {"valence": {"O 2p": 0.934, "La 5p": 0.015, "La 5d": 0.038, "La 4f": 0.009}, "conduction": {"O 2s": 0.249, "O 2p": 0.091, "Ga 4s": 0.511, "La 5s": 0.013, "La 6s": 0.073, "La 5d": 0.053, "La 4f": 0.008}}, "gap_eV": {"r²SCAN": 4.275, "HSE06": 5.304, "dielectric-dependent hybrid": 5.691, "that hybrid with spin–orbit coupling": 5.692}, "structure_before_relaxing_A": {"symbols": ["O", "O", "O", "O", "O", "O", "O", "O", "O", "O", "O", "O", "Ga", "Ga", "Ga", "Ga", "La", "La", "La", "La"], "cell": [[5.554, 0.0, 0.0], [0.0, 5.554, 0.0], [0.0, 0.0, 7.752068]], "positions": [[1.24965, 1.52735, -0.193824], [4.02665, 1.24965, 0.193824], [1.52735, 4.30435, -0.193824], [4.30435, 4.02665, 0.193824], [0.277668, 0.0, 1.938017], [2.499332, 2.777, 1.938017], [1.24965, 1.52735, 4.069858], [4.02665, 1.24965, 3.68221], [1.52735, 4.30435, 4.069858], [4.30435, 4.02665, 3.68221], [-0.277668, 0.0, 5.814051], [3.054668, 2.777, 5.814051], [0.0, 0.0, 0.0], [2.777, 2.777, 0.0], [0.0, 0.0, 3.876034], [2.777, 2.777, 3.876034], [2.777, 0.0, 1.938017], [0.0, 2.777, 1.938017], [2.777, 0.0, 5.814051], [0.0, 2.777, 5.814051]]}, "structure_after_relaxing_A": {"symbols": ["O", "O", "O", "O", "O", "O", "O", "O", "O", "O", "O", "O", "Ga", "Ga", "Ga", "Ga", "La", "La", "La", "La"], "cell": [[5.554, 0.0, 0.0], [0.0, 5.554, 0.0], [0.0, 0.0, 7.729929]], "positions": [[1.257843, 1.522674, 7.43843], [4.034843, 1.254326, 0.2915], [1.519157, 4.299674, 7.43843], [4.296157, 4.031326, 0.2915], [0.394025, 0.057185, 1.932482], [2.382975, 2.834185, 1.932482], [1.257843, 1.522674, 4.156464], [4.034843, 1.254326, 3.573465], [1.519157, 4.299674, 4.156464], [4.296157, 4.031326, 3.573465], [5.159975, -0.057185, 5.797447], [3.171025, 2.719815, 5.797447], [0.0, 0.0, 0.0], [2.777, 2.777, 0.0], [0.0, 0.0, 3.864965], [2.777, 2.777, 3.864965], [2.807001, -0.124641, 1.932482], [-0.030001, 2.652359, 1.932482], [2.746999, 0.124641, 5.797447], [0.030001, 2.901641, 5.797447]]}}], "superlattice": {"thicknesses_A": {"AgTaO₃": 21.6, "LaGaO₃": 25.1}, "atoms_held": [1, 3, 6, 8, 11, 14, 17, 20, 23, 26, 29, 31, 34, 36, 39, 42, 45, 48, 51, 53, 56, 59, 63, 66, 70, 73, 76, 79, 82, 85, 89, 92, 95, 98, 102, 105, 108, 111, 115, 118], "structure_before_relaxing_A": {"symbols": ["O", "O", "O", "O", "O", "O", "O", "O", "O", "O", "O", "O", "O", "O", "O", "O", "O", "O", "O", "O", "O", "O", "O", "O", "O", "O", "O", "O", "O", "O", "O", "O", "O", "Ta", "Ta", "Ta", "Ta", "Ta", "Ta", "Ta", "Ta", "Ta", "Ta", "Ta", "Ag", "Ag", "Ag", "Ag", "Ag", "Ag", "Ag", "Ag", "Ag", "Ag", "Ag", "O", "O", "O", "O", "O", "O", "O", "O", "O", "O", "O", "O", "O", "O", "O", "O", "O", "O", "O", "O", "O", "O", "O", "O", "O", "O", "O", "O", "O", "O", "O", "O", "O", "O", "O", "O", "O", "O", "O", "Ga", "Ga", "Ga", "Ga", "Ga", "Ga", "Ga", "Ga", "Ga", "Ga", "Ga", "Ga", "Ga", "La", "La", "La", "La", "La", "La", "La", "La", "La", "La", "La", "La", "La"], "cell": [[5.554, 0.0, 0.0], [0.0, 5.554, 0.0], [0.0, 0.360487, 46.736304]], "positions": [[1.218605, 1.917535, 46.519615], [1.218605, 1.688135, 7.64296], [1.218605, 1.819221, 15.502609], [3.995605, 1.351038, 8.076339], [3.995605, 1.482124, 15.935988], [1.558395, 4.694535, 46.519615], [1.558395, 4.465135, 7.64296], [1.558395, 4.596221, 15.502609], [4.335395, 4.128038, 8.076339], [4.335395, 4.259124, 15.935988], [0.306145, 0.032772, 1.964912], [0.306145, 0.163858, 9.824561], [0.306145, 0.294944, 17.68421], [2.470855, 2.809772, 1.964912], [2.470855, 2.940858, 9.824561], [2.470855, 3.071944, 17.68421], [1.558395, 1.285495, 4.146514], [1.558395, 1.416581, 12.006163], [1.558395, 1.547667, 19.865812], [4.335395, 1.622592, 3.713135], [4.335395, 1.753678, 11.572784], [4.335395, 1.884764, 19.432433], [1.218605, 4.062495, 4.146514], [1.218605, 4.193581, 12.006163], [1.218605, 4.324667, 19.865812], [3.995605, 4.399592, 3.713135], [3.995605, 4.530678, 11.572784], [3.995605, 4.661764, 19.432433], [5.247855, 0.098315, 5.894737], [5.247855, 0.229401, 13.754386], [3.083145, 2.875315, 5.894737], [3.083145, 3.006401, 13.754386], [3.083145, 3.137487, 21.614035], [0.0, -0.0, -0.0], [0.0, 0.131086, 7.859649], [0.0, 0.262172, 15.719298], [2.777, 2.908086, 7.859649], [2.777, 3.039172, 15.719298], [0.0, 0.065543, 3.929825], [0.0, 0.196629, 11.789474], [0.0, 0.327715, 19.649123], [2.777, 2.842543, 3.929825], [2.777, 2.973629, 11.789474], [2.777, 3.104715, 19.649123], [2.769594, 0.032772, 1.964912], [2.769594, 0.163858, 9.824561], [2.769594, 0.294944, 17.68421], [0.007406, 2.809772, 1.964912], [0.007406, 2.940858, 9.824561], [0.007406, 3.071944, 17.68421], [2.784406, 0.098315, 5.894737], [2.784406, 0.229401, 13.754386], [5.546594, 2.875315, 5.894737], [5.546594, 3.006401, 13.754386], [5.546594, 3.137487, 21.614035], [1.257843, 1.883161, 23.255018], [1.257843, 1.883161, 30.984947], [1.257843, 1.88316, 38.714876], [4.034843, 1.614812, 23.838017], [4.034843, 1.614812, 31.567946], [4.034843, 1.614812, 39.297875], [4.034843, 1.254326, 0.2915], [1.519157, 4.660161, 23.255018], [1.519157, 4.660161, 30.984947], [1.519157, 4.660161, 38.714876], [4.296157, 4.391812, 23.838017], [4.296157, 4.391812, 31.567946], [4.296157, 4.391812, 39.297875], [4.296157, 4.031326, 0.2915], [0.394025, 0.417671, 25.478999], [0.394025, 0.417671, 33.208928], [0.394025, 0.417671, 40.938857], [2.382975, 3.194672, 25.478999], [2.382975, 3.194672, 33.208928], [2.382975, 3.194672, 40.938857], [1.257843, 1.883161, 27.702981], [1.257843, 1.883161, 35.43291], [1.257843, 1.883161, 43.162839], [4.034843, 1.614812, 27.119982], [4.034843, 1.614812, 34.849911], [4.034843, 1.614812, 42.57984], [1.519157, 4.660161, 27.702981], [1.519157, 4.660161, 35.43291], [1.519157, 4.660161, 43.162839], [4.296157, 4.391812, 27.119982], [4.296157, 4.391812, 34.849911], [4.296157, 4.391812, 42.57984], [5.159975, 0.303302, 21.614035], [5.159975, 0.303302, 29.343964], [5.159975, 0.303302, 37.073893], [5.159975, 5.857302, 44.803822], [3.171025, 3.080302, 29.343964], [3.171025, 3.080302, 37.073893], [3.171025, 3.080302, 44.803822], [-0.0, 0.360486, 23.546517], [-0.0, 0.360486, 31.276446], [-0.0, 0.360486, 39.006375], [2.777, 3.137487, 23.546517], [2.777, 3.137486, 31.276446], [2.777, 3.137486, 39.006375], [2.777, 2.777, -0.0], [-0.0, 0.360486, 27.411482], [-0.0, 0.360486, 35.141411], [-0.0, 0.360486, 42.87134], [2.777, 3.137486, 27.411482], [2.777, 3.137486, 35.141411], [2.777, 3.137487, 42.87134], [2.807001, 0.235845, 25.478999], [2.807001, 5.789846, 33.208928], [2.807001, 5.789845, 40.938857], [5.523999, 3.012846, 25.478999], [5.523999, 3.012846, 33.208928], [5.523999, 3.012846, 40.938857], [2.746999, 0.485127, 21.614035], [2.746999, 0.485127, 29.343964], [2.746999, 0.485127, 37.073893], [2.746999, 0.485127, 44.803822], [0.030001, 3.262128, 29.343964], [0.030001, 3.262128, 37.073893], [0.030001, 3.262128, 44.803822]]}, "structure_after_relaxing_A": {"symbols": ["O", "O", "O", "O", "O", "O", "O", "O", "O", "O", "O", "O", "O", "O", "O", "O", "O", "O", "O", "O", "O", "O", "O", "O", "O", "O", "O", "O", "O", "O", "O", "O", "O", "Ta", "Ta", "Ta", "Ta", "Ta", "Ta", "Ta", "Ta", "Ta", "Ta", "Ta", "Ag", "Ag", "Ag", "Ag", "Ag", "Ag", "Ag", "Ag", "Ag", "Ag", "Ag", "O", "O", "O", "O", "O", "O", "O", "O", "O", "O", "O", "O", "O", "O", "O", "O", "O", "O", "O", "O", "O", "O", "O", "O", "O", "O", "O", "O", "O", "O", "O", "O", "O", "O", "O", "O", "O", "O", "O", "Ga", "Ga", "Ga", "Ga", "Ga", "Ga", "Ga", "Ga", "Ga", "Ga", "Ga", "Ga", "Ga", "La", "La", "La", "La", "La", "La", "La", "La", "La", "La", "La", "La", "La"], "cell": [[5.554, 0.0, 0.0], [0.0, 5.554, 0.0], [0.0, 0.360487, 46.736304]], "positions": [[1.290717, 1.807214, 46.378501], [1.218605, 1.688135, 7.64296], [1.222097, 1.819918, 15.522489], [3.995605, 1.351038, 8.076339], [3.999488, 1.484052, 15.949285], [1.45559, 4.609526, 46.371015], [1.558395, 4.465135, 7.64296], [1.557496, 4.593121, 15.476523], [4.335395, 4.128038, 8.076339], [4.340534, 4.258395, 15.926711], [0.389628, 0.038134, 1.999928], [0.306145, 0.163858, 9.824561], [0.317696, 0.238395, 17.680399], [2.422205, 2.799963, 1.966497], [2.470855, 2.940858, 9.824561], [2.463771, 3.127301, 17.681667], [1.547059, 1.299312, 4.179352], [1.558395, 1.416581, 12.006163], [1.636867, 1.51415, 19.863633], [4.335052, 1.608732, 3.693547], [4.335395, 1.753678, 11.572784], [4.392195, 1.924735, 19.366997], [1.232296, 4.084998, 4.173202], [1.218605, 4.193581, 12.006163], [1.293343, 4.384107, 19.959573], [4.025545, 4.391991, 3.685456], [3.995605, 4.530678, 11.572784], [3.9564, 4.745383, 19.522805], [5.216658, 0.098657, 5.909337], [5.247855, 0.229401, 13.754386], [3.085075, 2.879248, 5.894922], [3.083145, 3.006401, 13.754386], [3.123297, 3.074121, 21.565518], [-0.015846, 0.005347, 0.139049], [0.0, 0.131086, 7.859649], [0.014816, 0.273992, 15.709871], [2.777, 2.908086, 7.859649], [2.79637, 3.053991, 15.715937], [0.013721, 0.084024, 3.995776], [0.0, 0.196629, 11.789474], [0.017453, 0.289195, 19.652471], [2.776041, 2.863272, 3.865423], [2.777, 2.973629, 11.789474], [2.8238, 3.051315, 19.648743], [2.821059, 0.069895, 1.943789], [2.769594, 0.163858, 9.824561], [2.774064, 0.280062, 17.647126], [-0.005448, 2.816484, 1.925192], [0.007406, 2.940858, 9.824561], [0.04285, 3.08362, 17.673728], [2.769463, 0.106166, 5.89562], [2.784406, 0.229401, 13.754386], [5.527261, 2.876683, 5.889103], [5.546594, 3.006401, 13.754386], [5.565032, 3.044414, 21.854226], [1.562582, 1.5408, 23.411251], [1.257843, 1.883161, 30.984947], [1.254956, 1.885298, 38.72192], [4.213843, 1.749291, 23.871233], [4.034843, 1.614812, 31.567946], [4.032998, 1.61266, 39.300134], [4.046599, 1.249747, 0.152724], [1.328359, 4.409531, 23.289258], [1.519157, 4.660161, 30.984947], [1.521058, 4.661404, 38.720628], [4.046251, 4.609108, 23.774607], [4.296157, 4.391812, 31.567946], [4.295807, 4.389461, 39.299997], [4.304209, 4.031504, 0.149593], [0.35522, 0.296837, 25.496919], [0.394025, 0.417671, 33.208928], [0.388394, 0.411563, 40.929976], [2.407853, 3.178669, 25.496561], [2.382975, 3.194672, 33.208928], [2.387406, 3.19159, 40.93984], [1.255471, 1.886835, 27.670775], [1.257843, 1.883161, 35.43291], [1.261978, 1.862651, 43.144435], [4.039063, 1.613288, 27.140121], [4.034843, 1.614812, 34.849911], [4.04078, 1.613003, 42.591409], [1.538107, 4.671706, 27.71552], [1.519157, 4.660161, 35.43291], [1.503134, 4.646612, 43.148135], [4.315667, 4.370821, 27.147575], [4.296157, 4.391812, 34.849911], [4.289447, 4.39373, 42.594517], [5.259413, 0.453205, 21.564311], [5.165451, 0.307312, 29.349647], [5.159975, 0.303302, 37.073893], [5.195763, 5.875956, 44.800381], [3.167786, 3.071402, 29.351588], [3.171025, 3.080302, 37.073893], [3.142025, 3.082019, 44.804908], [0.011864, 0.326244, 23.567373], [0.0, 0.360486, 31.276446], [-0.002016, 0.359566, 38.999956], [2.776291, 3.069446, 23.569687], [2.777, 3.137486, 31.276446], [2.777264, 3.136623, 39.00358], [2.761746, 2.798478, 0.068783], [-0.006703, 0.367961, 27.416448], [0.0, 0.360486, 35.141411], [0.004369, 0.350718, 42.850953], [2.788153, 3.149047, 27.417666], [2.777, 3.137486, 35.141411], [2.767115, 3.132095, 42.875439], [2.777875, 0.313765, 25.519309], [2.807001, 5.789846, 33.208928], [2.803661, 5.788869, 40.933204], [5.538632, 3.108405, 25.431993], [5.523999, 3.012846, 33.208928], [5.525348, 3.012398, 40.933481], [2.773726, 0.213924, 21.835272], [2.749846, 0.490934, 29.349433], [2.746999, 0.485127, 37.073893], [2.756253, 0.467211, 44.782481], [0.032324, 3.262868, 29.325933], [0.030001, 3.262128, 37.073893], [-0.001157, 3.226258, 44.782612]]}}, "run_times": ["r²SCAN relaxation of a strained layer in the DFT code, 4 runs (20 atoms): 20 to 115 s each on 16 vCPUs (AMD EPYC, Intel Xeon).", "r²SCAN bands and permittivity of a strained layer in the DFT code, 2 runs (20 atoms): 106 to 118 s each on 16 vCPUs (Intel Xeon).", "r²SCAN, HSE06, dielectric-dependent hybrid and spin–orbit levels of a strained layer in the DFT code, 2 runs (20 atoms): 158 to 246 s each on 16 vCPUs (AMD EPYC, Intel Xeon).", "r²SCAN relaxation of the superlattice (120 atoms): 477 s on 16 vCPUs (Intel Xeon)."]}